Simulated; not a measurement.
{"formula": "In2TeSe4", "space_group": "I4/m", "property": "doping limits", "method": {"name": "r²SCAN+rVV10 supercells of the charged native defects, at one k-point, corrected for their size, and set against HSE06's band edges", "program": "VASP 6.6.1, with our DFT code for the band edges and the permittivity, and pydefect 0.10.1 for the correction", "known_error": "Where two crystals' limits differed by 0.75 eV or more, the one with the lower value had reached the higher measured carrier density in 26 of 26 p-type pairs, mostly against three oxides, and 36 of 47 n-type ones, and in wide gaps the limits can be too hopeful by 0.7 eV or more."}, "notes": ["A limit is the Fermi level at which the first of these native defects costs nothing, and says nothing of whether a dopant dissolves or is shallow.", "The remaining notes are on the crystal's structure and ground state.", "The gap in r²SCAN+rVV10 is typically 20 to 30% too narrow, by our tests."], "structure": {"cell": {"a": 7.566, "c": 6.965}, "sites": [["In", "4d", 0, 0.5, 0.25], ["Te", "2a", 0, 0, 0], ["Se", "8h", 0.1891, 0.3236, 0]], "relaxed_in": "r²SCAN+rVV10", "starting_structure": "a calculated one from the Alexandria database"}, "values": {"host_band_gap_eV": 2.05, "p_type_limit_above_valence_band_eV": 0.64, "n_type_limit_below_conduction_band_eV": 0.38, "growth_for_these_limits": "the best for each doping"}, "ground_state": {"method": "r²SCAN+rVV10", "program": "our DFT code", "energy_above_hull_meV_per_atom": 0, "magnetic_order": "none"}, "notes_on_the_results": {"notes": ["The limits are from vacancies of In, Te and Se; the vacancy of a whole TeSe₄ ion; interstitial In, Te and Se; the antisites Se on In, Te on In, In on Se and In on Te. Net charges are in brackets, with any spin. With its electrons paired, each is taken at its usual charges, or, if it has none, at growing charges of both signs, up to one that is too great for it, and beyond 4 only as far as its ions' full charges lead. Unpaired electrons are tried where one of those states has a level for them. A listed state needn't be the defect's stable one anywhere in the gap, and at a high charge may include carriers that the host traps beside it. No molecular ion was calculated as an interstitial. The supercell has 56 atoms, and its images lie 12.8 Å apart. There, at one mean-value k-point, away from Γ, VASP relaxed 57 defect structures with PBEsol, and then, with r²SCAN+rVV10, each defect's best at each charge that it held. A relaxation stops, often at its first step in the second functional, once it is predicted to gain under 4 meV more in the first or 8 meV in the second, and that gain is counted. One that runs out of steps may have up to 50 meV left. The size correction (after Kumagai and Oba) uses a static permittivity of 10 to 23 by axis.", "Aligned by the mean electrostatic potential, HSE06's valence-band top lies 0.28 eV below r²SCAN+rVV10's, and its conduction-band bottom 0.16 eV above r²SCAN+rVV10's, whose gap is 1.61 eV with the supercell's settings. These values leave out spin–orbit coupling, which hardly changes the ground state's gap. The chemical potentials are bounded by the crystal's competing phases, calculated in our DFT code with r²SCAN+rVV10 at 0 K. Any lower form of its own formula is ignored.", "p-type limit: 0.64 eV, counted from the valence-band top into the gap. With the Fermi level there, interstitial In (3+) costs nothing. This is in the growth that favours p-type doping most, with chemical potentials, counted from the elements at 0 K, of −1.69 eV for In, −0.04 eV for Te and 0.00 eV for Se, in equilibrium with elemental Se and solid TeSe₂ from the Materials Project.", "In that growth, with the Fermi level at the valence-band top, the formation energies, in the order in which the donors would pin it, are −1.92 eV for interstitial In (3+), −1.81 eV for interstitial Te (4+), −1.33 eV for interstitial Te (3+, spin 1/2), −0.63 eV for interstitial In (2+, spin 1/2), −1.64 eV for interstitial Te (6+), 0.41 eV for Te on In (3+), 0.31 eV for Te on In (2+, spin 1/2), 0.83 eV for Se on In (3+), 0.89 eV for In on Se (3+), 0.69 eV for the Se vacancy (2+), 0.75 eV for Se on In (2+, spin 1/2), 0.42 eV for Te on In (+), 1.19 eV for In on Se (2+, spin 1/2), 0.65 eV for interstitial In (+), 0.80 eV for Se on In (+), 1.90 eV for the Se vacancy (+, spin 1/2), 1.92 eV for In on Se (+), 6.36 eV for the TeSe₄ vacancy (3+, spin 1/2), 6.12 eV for the TeSe₄ vacancy (2+) and 7.16 eV for the TeSe₄ vacancy (+, spin 1/2). Where a defect costs more at a greater charge, by these energies it never takes that charge with the Fermi level in the gap. Interstitial In (3+) has 4 Se at 2.74 Å and 1 Te at 3.26 Å.", "n-type limit: 0.38 eV, counted from the conduction-band bottom into the gap. With the Fermi level there, the Te vacancy (2−) costs nothing. This is in the growth that favours n-type doping most, with chemical potentials, counted from the elements at 0 K, of −1.62 eV for In, −0.01 eV for Te and −0.04 eV for Se, in equilibrium with solid Te₂Se from our own calculations and solid In₂Se₃ (structure by analogy). The limit depends on how stable solid Te₂Se and solid In₂Se₃ really are, for which only a predicted structure was used.", "In that growth, with the Fermi level at the conduction-band bottom, the formation energies, in the order in which the acceptors would pin it, are −0.77 eV for the Te vacancy (2−), −0.60 eV for the In vacancy (2−, spin 1/2), 0.57 eV for interstitial Se (2−), 0.43 eV for the Te vacancy (−, spin 1/2), 1.01 eV for the Se vacancy (2−), 0.57 eV for In on Te (−), 0.67 eV for the In vacancy (−, spin 1), 2.31 eV for In on Se (3−), 1.21 eV for interstitial Se (−, spin 1/2), 1.40 eV for the Se vacancy (−, spin 1/2) and 2.59 eV for In on Se (−). Around the Te vacancy (2−), its 4 nearest Se (at first 2.84 Å away) move by under 0.05 Å on average.", "Interstitial Te (5+), Te on In (5+) and Te on In (4+) are left out, since each doesn't hold that charge here, and takes electrons from the valence band or from distant atoms. The Te vacancy (6−), the Te vacancy (4−), the Te vacancy (5−), the Te vacancy (3−), In on Se (2−), In on Te (5−), In on Te (3−), In on Te (4−) and In on Te (2−) are left out, since each doesn't hold that charge here, and gives electrons to the conduction band or to distant atoms. Whether a defect holds a charge was tested only in PBEsol or r²SCAN, so a state that is left out might be held with the Fermi level between r²SCAN's band edge and HSE06's. A hole or an electron in a wide orbital that is made of a band's own states is taken to move with that band's edge from r²SCAN to HSE06. The formation energies above include that change, which is 0.28 eV for the TeSe₄ vacancy (3+, spin 1/2), 0.56 eV for interstitial Te (6+), 0.56 eV for Se on In (3+), 0.28 eV for Se on In (2+, spin 1/2), 0.56 eV for Te on In (3+) and 0.28 eV for Te on In (2+, spin 1/2)."]}, "run_times": {"this_property": ["Our DFT code, r²SCAN single point, 2 runs (7 atoms): 5 s (45 k-points) and 33 s (192 k-points) on 4 vCPUs (Intel Xeon Platinum 8488C).", "Our DFT code, r²SCAN single point with band energies, 5 runs (7 atoms): from 5 s (45 k-points, bands at 43 k-points) to 15 s (45 k-points, bands at 57 k-points) on 4 vCPUs, summing to 53 s.", "Our DFT code, HSE06 single point with band energies (7 atoms, 45 k-points, bands at 7 k-points): 72 s on 16 vCPUs (Intel Xeon).", "Our DFT code, r²SCAN DFPT Γ-point phonons, permittivity and Born charges with their ground state (7 atoms, 72 k-points, 6×6×6 k-mesh for the density and further k-points of its own for the field's response): 3.3 min on 4 vCPUs (Intel Xeon Platinum 8375C).", "pydefect, finite-size charge corrections, 89 runs: 2 to 4 s each on 4 vCPUs (AMD EPYC), summing to 3.6 min.", "Its runs, timed or not, include those on the perfect crystal, and any on an element, but not those behind its hull of competing phases."]}}